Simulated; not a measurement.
{"formula": "SrCa4Rh", "space_group": "Immm", "property": "electric field gradients and quadrupole couplings", "method": {"name": "r²SCAN", "program": "dft", "known_error": "In our tests on 74 crystals, 83 quadrupole couplings of various elements lay typically 10% from the measured ones, and within 25% four times in five, though small ones can be far off."}, "notes": ["The gradients are for atoms at rest. Vzz is the tensor's principal value of largest size. A coupling is the size of eQVzz/h, for the isotope's tabulated quadrupole moment Q (Stone, IAEA, INDC(NDS)-0833, 2021). A site's number counts its element's sites in the structure's order."], "caution": "Some of these results are doubtful; see the notes after them.", "values": {"sites": {"Sr": {"Vzz_1e21_V_per_m2": -1.65, "asymmetry": 0.45, "isotope": "87Sr", "quadrupole_coupling_size_MHz": 12.2, "highest_NQR_line_MHz": 2.0}, "Ca1": {"Vzz_1e21_V_per_m2": 1.62, "asymmetry": 0.49, "Vzz_axis": "along c", "isotope": "43Ca", "quadrupole_coupling_size_MHz": 1.59, "highest_NQR_line_MHz": 0.333}, "Ca2": {"Vzz_1e21_V_per_m2": 1.8, "asymmetry": 0.71, "Vzz_axis": "along b", "isotope": "43Ca", "quadrupole_coupling_size_MHz": 1.78, "highest_NQR_line_MHz": 0.36}, "Ca3": {"Vzz_1e21_V_per_m2": 2.08, "asymmetry": 1.0, "isotope": "43Ca", "quadrupole_coupling_size_MHz": 2.05, "highest_NQR_line_MHz": 0.393}, "Rh": {"Vzz_1e21_V_per_m2": -8.27, "asymmetry": 0.7}}}, "structure": {"cell": {"a": 6.415, "b": 7.959, "c": 17.934}, "sites": [["Sr", "4i", 0, 0, 0.2054], ["Ca", "4g", 0, 0.2218, 0], ["Ca", "4j", 0.5, 0, 0.3521], ["Ca", "8l", 0, 0.2395, 0.4014], ["Rh", "4f", 0.2724, 0.5, 0]], "relaxed_in": "r²SCAN", "starting_structure": "a calculated one from the Alexandria database"}, "ground_state": {"method": "r²SCAN", "program": "dft", "energy_above_hull_meV_per_atom": 39, "magnetic_order": "none"}, "notes_on_the_results": {"notes": ["At Sr and Rh, a coarser mesh of k-points may change the gradient by up to a quarter, or by 0.04 × 10²¹ V/m² where it is small.", "Where the asymmetry is near 1, Vzz's sign and axis say little."]}, "run_times": {"this_property": ["r²SCAN single point with electric field gradients, 2 runs (12 atoms): 9 s (200 k-points) and 16 s (400 k-points) on 16 vCPUs (AMD EPYC)."]}}